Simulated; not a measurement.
{"formula": "Tl2CeSb2S6", "space_group": "C2/m", "property": "band gap under pressure", "method": {"name": "r²SCAN+rVV10, from cells of slightly less and more volume with the shape and atoms relaxed, at 0 K", "program": "dft", "known_error": "In our tests of r²SCAN on nine mostly stiff crystals without moments, the gap's dE/d ln V was on average 1.0 eV from the measured one and its dE/dP 7 meV per GPa, though a soft crystal's error per GPa can be many times that."}, "notes": ["The slopes leave out spin–orbit coupling, which can change them.", "The remaining notes are on the crystal's structure and ground state.", "r²SCAN leaves the 4f electron of trivalent Ce at the Fermi level, which can make an insulator a metal. A partly filled 4f shell has several states in r²SCAN, and a calculation can end in one that is up to 0.1 eV per atom above the lowest.", "Without spin–orbit coupling, a narrow gap in r²SCAN+rVV10 of a compound of Sb, Te, Hg or Tl can be too wide as well as too narrow."], "caution": "Some of these results are doubtful; see the notes after them.", "structure": {"cell": {"a": 6.916, "b": 12.09, "c": 7.708, "beta": 107.96}, "sites": [["Tl", "4g", 0, 0.1671, 0], ["Ce", "2c", 0, 0, 0.5], ["Sb", "4h", 0, 0.3322, 0.5], ["S", "4i", 0.2622, 0, 0.2975], ["S", "8j", 0.2324, 0.167, 0.6994]], "relaxed_in": "r²SCAN+rVV10", "starting_structure": "a calculated one from the Alexandria database"}, "values": {"gap_slope_with_pressure_meV_per_GPa": null, "gap_slope_with_log_volume_eV": null, "least_direct_gap_slope_with_log_volume_eV": null, "hydrostatic_bulk_modulus_GPa": 35.4}, "ground_state": {"method": "r²SCAN+rVV10", "program": "dft", "energy_above_hull_meV_per_atom": 68, "band_gap_eV": 0.69, "band_gap_with_spin_orbit_eV": 0.6, "magnetic_order": "none"}, "notes_on_the_results": {"notes": ["With 2% less and more volume (steps of 0.02 in ln V), and the shape and atoms relaxed, the pressure changes by +0.74 and −0.67 GPa, which is a bulk modulus of 35.4 GPa. Each 1% of volume changes a by 0.23%, b by 0.19% and c by 0.55%, and the angles too.", "The r²SCAN+rVV10 gap changes by −43 meV when squeezed and by +9 meV when stretched. Those make no single slope. The squeezed side alone gives a dE/d ln V of 2.13 eV and the stretched side 0.45, and neither counts as a result.", "The least direct gap changes by −43 meV when squeezed and by +4 meV when stretched. Those make no single slope. The squeezed side alone gives a dE/d ln V of 2.13 eV and the stretched side 0.21, and neither counts as a result.", "Its elastic constants didn't settle whether the structure is mechanically stable, and these results are for it with its symmetry kept.", "The remaining notes are on the crystal's structure and ground state.", "Its Ce comes out tetravalent, with no moment, which is doubtful in a compound without N, O, F or Cl: in our tests Ce was trivalent in all 30 such compounds that had a gap and a measured structure, though most of their formulas ask for that. So the real crystal, if it exists, may have moments on Ce, and then a narrower gap or none, whatever the method's usual error."]}, "run_times": {"this_property": ["r²SCAN+rVV10 relaxation in a fixed cell, 7 runs (11 atoms, 135 k-points): from 15 s (3 steps) to 36 s (5 steps) on 16 vCPUs (Intel Xeon), summing to 2.8 min.", "r²SCAN+rVV10 single point with band energies, 3 runs (11 atoms, 100 k-points): from 10 s (bands at 46 k-points) to 14 s (bands at 45 k-points) on 16 vCPUs (Intel Xeon), summing to 34 s.", "Together these used 54 vCPU-minutes."]}}